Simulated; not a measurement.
{"formula": "Y3Ir2Ge3", "space_group": "Cmcm", "property": "core-level shift in X-ray photoemission", "of": {"line": "Y 3d", "reference": "yttrium, in space group 194"}, "method": {"name": "r²SCAN without spin–orbit coupling, with a core electron lifted to the Fermi level on one atom in a supercell of 64 atoms, and the valence electrons relaxed (ΔSCF). Our own script subtracts the reference crystal's result", "program": "VASP 6.6.1", "known_error": "In our tests on 43 lines of metals it missed the measured shifts by 0.3 eV on average, and Pd's and Pt's in intermetallics were about 0.6 too high."}, "notes": ["The sites of Y are numbered as the structure lists them, and a value without a site is the mean over its atoms.", "A positive shift is a higher binding energy than the reference's. The initial-state part is from the level's depth in the ground state, and the screening part is positive where the hole is screened less well than in the reference. Satellites, vibrations and surfaces are left out.", "The level's depth is from the crystal's own cell, and the screening part from two runs of the supercell with the same settings, with the hole and without. There the hole's atom is a species of its own, and the others may have softer PAW files.", "The reference was calculated at its measured structure."], "structure": {"cell": {"a": 4.296, "b": 10.48, "c": 14.302}, "sites": [["Y", "4c", 0, 0.1409, 0.25], ["Y", "8f", 0, 0.415, 0.1099], ["Ir", "8f", 0, 0.2998, 0.6019], ["Ge", "4c", 0, 0.8411, 0.25], ["Ge", "8f", 0, 0.1254, 0.0355]], "relaxed_in": "r²SCAN", "starting_structure": "a calculated one from the Materials Cloud three-dimensional crystals database, as copied in the data set Massive Atomic Diversity"}, "values": {"binding_energy_from_the_fermi_level_eV": 155.95, "binding_energy_shift_eV": 0.15, "initial_state_part_eV": -0.26, "screening_part_eV": 0.4, "binding_energy_from_the_fermi_level_by_site_eV": {"Y1": 155.96, "Y2": 155.94}, "binding_energy_shift_by_site_eV": {"Y1": 0.16, "Y2": 0.14}, "initial_state_part_by_site_eV": {"Y1": -0.3, "Y2": -0.24}, "screening_part_by_site_eV": {"Y1": 0.46, "Y2": 0.38}, "counted_from": "the Fermi level", "reference_counted_from": "the Fermi level"}, "ground_state": {"method": "r²SCAN", "program": "our DFT code", "energy_above_hull_meV_per_atom": 0, "magnetic_order": "none"}, "run_times": {"this_property": ["VASP, r²SCAN ground state with its core levels, 2 runs: 54 s (2 atoms, 3,888 k-points) and 7.6 min (16 atoms, 288 k-points) on 16 vCPUs.", "VASP, r²SCAN ΔSCF core-level binding energy from a ground state and a core-hole run, 3 runs: from 9.4 min (36 atoms, 3×3×3 k-mesh) to 37 min (64 atoms, 24 k-points) on 16 vCPUs (AMD EPYC), summing to 74 min.", "Together these used 22 vCPU-hours.", "Its runs, timed or not, include those on its reference."]}}